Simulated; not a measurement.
{"molecule": "Co(C2H4)2", "what": "The cross section and rate for the ionisation of bis(ethylene)cobalt by electrons, with its polarisability, in the gas", "formula": "C4H8Co", "ligands": {"C2H4": "ethylene"}, "about": "Each species is calculated as one molecule in vacuum, in its lowest form found. Molecules are chosen to fill series, and some have never been made.", "series": ["The ions of M(C2H4)2, in the gas", "The ions of CoL2 (L neutral), in the gas"], "method": {"structure": "The lowest form found of the neutral, a doublet, from starts that the learned potential OrbMol-v2 proposed. It was relaxed in ωB97X-D3(BJ), in PySCF.", "cross_section": "The binary-encounter-Bethe (BEB) model of Kim and Rudd (Phys. Rev. A 50, 3954), a formula with no fitted constant, on the binding and kinetic energies of Hartree–Fock orbitals from PySCF 2.15.1. Those are in def2-TZVP. The level with the largest share (84%) of the orbital that ωB97X-D3(BJ)'s ion lacks is moved to ωB97M-V's vertical ionisation energy, as is any that lies above that, and the others keep Hartree–Fock's energies, which are often too deep. The rates depend strongly on those levels, so they're rougher than the peak. It's the total over all the ions that a collision gives, but leaves out excitation followed by autoionisation. Orbitals of like energies are listed together. Atoms beyond Ne have that basis uncontracted, and SBKJC core potentials, after Huo and Kim (Chem. Phys. Lett. 319, 576). Ionisation from those cores is left out.", "on_G₀W₀'s_levels": "The same sum, on ωB97X-D3(BJ)'s orbitals in that basis, with their binding energies from PySCF's G₀W₀ (density-fitted, by analytic continuation), and with no level moved. Each estimates a band of the photoelectron spectrum, without spin–orbit coupling, though beyond about 20 eV a real band often breaks up into satellites. Levels that DFT puts deeper than 40 eV only keep DFT's energies, and are marked so. A level's make-up is Löwdin's, in the free atoms' orbitals. Each spin has levels of its own, which only roughly stand for the ion's multiplets.", "dipole_and_polarisability": "ωB97M-V without its VV10 term, in PySCF, with all electrons in x2c-TZVPPall and diffuse functions. The polarisability is the electronic part alone, from the dipole in small static fields."}, "checks_against_measurements": ["On 1 measured peak cross section of a transition metal's compound, BEB on Hartree–Fock's levels is off by 0.30 Å² (2.0%), but that is too few to judge. BEB on G₀W₀'s levels is off by 9.7%.", "The rates, and the cross sections away from the peak, aren't checked.", "On 23 measured first photoelectron bands of transition metals' compounds (mostly closed shells), G₀W₀ is off by a mean of 0.25 eV (2.6%) and at most 0.7 eV, which passes the limit of 5% that was set beforehand. Their deeper levels aren't checked.", "On 16 measured polarisabilities (of hydrides, halides, three metallocenes and OsO4), ωB97M-V is off by a mean of 0.31 Å³ (3.6%), which passes the limit of 6% that was set beforehand, as do its trends. It had no case like this one, so this counts as unchecked."], "doubts": ["Some of these results are doubtful; see the notes after them."], "vertical_ionisation_energy_eV": {"ωB97M-V": 6.11, "PBE0-D3(BJ)": 6.1, "r²SCAN-D4": 6.35, "B2GP-PLYP-D3(BJ)": 5.23, "CCSD(T)": 6.33}, "Hartree–Fock_orbitals_[binding_eV,kinetic_eV,electrons]": [[7.8, 41.8, 2], [9.4, 30.3, 1], [10.9, 33.4, 1], [11.9, 51.5, 1], [12.1, 137.0, 1, "moved to the ionisation energy"], [13.5, 27.7, 2], [13.5, 31.1, 2], [13.8, 48.5, 1], [14.3, 84.1, 1], [14.8, 181.8, 1], [15.3, 36.1, 1], [15.7, 37.6, 1], [16.4, 68.5, 2], [16.9, 68.5, 1], [17.1, 24.5, 2], [17.4, 217.6, 1], [18.0, 151.3, 1], [18.5, 156.5, 2], [18.8, 222.5, 1], [21.2, 51.2, 2], [22.1, 33.9, 2], [27.6, 39.8, 2], [28.4, 39.7, 2], [76.7, 113.8, 3], [86.2, 116.2, 3], [120.7, 60.1, 1], [128.7, 60.9, 1], [304.9, 435.8, 8]], "BEB_cross_section_Å²": {"8 eV": 0.167, "10 eV": 0.753, "12 eV": 1.46, "15 eV": 2.76, "20 eV": 5.39, "30 eV": 9.39, "50 eV": 12.9, "70 eV": 13.7, "100 eV": 13.5, "200 eV": 11.1, "500 eV": 6.85, "1000 eV": 4.25}, "its_peak": {"eV": 78, "Å²": 13.8}, "BEB_rate_coefficient_for_Maxwellian_electrons_m³_per_s": {"kT = 2 eV": {"value": 8.8e-16, "with_the_methods'_highest_and_lowest_ionisation_energies": [8.4e-16, 1.1e-15]}, "kT = 3 eV": {"value": 4.7e-15, "with_the_methods'_highest_and_lowest_ionisation_energies": [4.5e-15, 5.4e-15]}, "kT = 5 eV": {"value": 2.3e-14, "with_the_methods'_highest_and_lowest_ionisation_energies": [2.2e-14, 2.4e-14]}, "kT = 10 eV": {"value": 1e-13, "with_the_methods'_highest_and_lowest_ionisation_energies": [1e-13, 1e-13]}}, "on_G₀W₀'s_levels": {"G₀W₀_levels_[binding_eV,kinetic_eV,electrons,make-up]": [[6.4, 158.6, 1, "75% Co 3d"], [7.2, 120.6, 2, "59% Co 3d, 36% C 2p"], [7.4, 188.8, 1, "89% Co 3d"], [7.5, 160.2, 1, "71% Co 3d"], [8.5, 150.6, 1, "64% Co 3d, 34% C 2p"], [8.5, 177.1, 2, "84% Co 3d"], [9.4, 179.9, 1, "79% Co 3d"], [9.7, 113.5, 1, "51% C 2p, 46% Co 3d"], [10.4, 48.0, 1, "86% C 2p"], [11.4, 44.8, 1, "81% C 2p"], [11.6, 35.5, 1, "85% C 2p"], [12.8, 28.5, 3, "51% C 2p, 48% H 1s"], [12.8, 43.2, 1, "46% C 2p, 42% H 1s"], [14.4, 34.0, 2, "71% C 2p, 25% H 1s"], [14.7, 41.5, 2, "62% C 2p, 25% H 1s"], [15.8, 26.4, 4, "66% C 2p, 28% H 1s"], [19.2, 35.5, 2, "36% H 1s, 35% C 2s"], [19.4, 35.3, 2, "36% C 2s, 35% H 1s"], [24.1, 40.1, 4, "64% C 2s, 21% H 1s"], [66.0, 113.6, 3, "100% Co 3p", "DFT's"], [68.4, 114.6, 3, "100% Co 3p", "DFT's"], [104.1, 59.9, 1, "98% Co 3s", "DFT's"], [106.3, 60.2, 1, "98% Co 3s", "DFT's"], [279.5, 435.5, 8, "99% C 1s", "DFT's"]], "BEB_cross_section_Å²": {"8 eV": 0.204, "10 eV": 0.801, "12 eV": 1.6, "15 eV": 3.23, "20 eV": 6.44, "30 eV": 11.2, "50 eV": 15.2, "70 eV": 16.3, "100 eV": 16.2, "200 eV": 13.6, "500 eV": 8.5, "1000 eV": 5.31}, "its_peak": {"eV": 82, "Å²": 16.4}, "BEB_rate_coefficient_for_Maxwellian_electrons_m³_per_s": {"kT = 2 eV": 9.8e-16, "kT = 3 eV": 5.3e-15, "kT = 5 eV": 2.7e-14, "kT = 10 eV": 1.2e-13}, "agreement": "Its first level, at 6.38 eV, is 4% above ωB97M-V's vertical ionisation energy. Its peak is 19% above that on Hartree–Fock's levels, and its rate at kT = 3 eV is 14% above theirs."}, "in_ωB97M-V": {"dipole_moment_D": 0.0, "mean_polarisability_Å³": 13.3}, "atoms_in_ωB97X-D3(BJ)_Å": "Co 0.000 0.000 0.000; C -0.838 -0.953 -1.536; C 0.506 -0.671 -1.807; H -1.639 -0.331 -1.952; H -1.150 -1.954 -1.213; H 1.277 -1.444 -1.700; H 0.788 0.178 -2.441; C 0.351 0.198 1.952; C -0.019 1.426 1.392; H -0.373 -0.408 2.511; H 1.404 -0.036 2.154; H 0.736 2.182 1.143; H -1.041 1.810 1.500", "notes_on_the_results": {"doubts": ["The double hybrid lies 0.87 eV outside the other functionals' range for the vertical ionisation energy. Either side may be wrong, as where one determinant describes a species badly.", "In ωB97M-V, Co(C2H4)2 is a mixture of spins (⟨S²⟩ is 0.93, against 0.75 for a pure doublet), and no energy is corrected for that."]}, "run_times": ["ωB97X-D3(BJ) relaxations of a neutral species, with its vibrations, and its single points in four functionals and with spin–orbit coupling, and its ions at that structure, its Hartree–Fock orbitals and its dipole in small fields, in PySCF (13 atoms): 1,231 s on 4 vCPUs (AMD EPYC).", "ωB97X-D3(BJ) single points of a neutral and its cation, with the neutral's Hartree–Fock orbitals and G0W0 levels, in PySCF (13 atoms): 167 s on 4 vCPUs (AMD EPYC)."]}